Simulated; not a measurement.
{"formula": "Sc2Pt9Au", "space_group": "P4/mmm", "property": "plasma frequency and Fermi velocity", "method": {"name": "r²SCAN", "program": "The DFT code and BoltzTraP2 26.3.1", "known_error": "In our tests on 28 metals, its plasma frequencies missed the measured ones by 13% in the median and were mostly too high, most of all in the magnets Fe and FeSn, at 1.7 and 2.6 times the measured."}, "notes": ["BoltzTraP2 interpolated the bands from 1791 irreducible k-points. The sums over the Fermi surface are at 300 K, without spin–orbit coupling. The plasma frequency is Drude's, unscreened. All electrons are taken to have one mean free path λ, which isn't calculated. Correlations that make electrons heavier are left out."], "values": {"plasma_frequency_eV": 4.66, "rms_fermi_velocity_1e5_m_per_s": 3.91, "resistivity_times_mean_free_path_1e-16_ohm_m2": 10.2, "lowest_plasma_frequency_eV": 3.38, "highest_plasma_frequency_eV": 5.18, "resistivity_times_mean_free_path_along_best_axis_1e-16_ohm_m2": 8.67, "resistivity_times_mean_free_path_along_worst_axis_1e-16_ohm_m2": 15.7}, "structure": {"cell": {"a": 3.964, "c": 12.048}, "sites": [["Sc", "2g", 0, 0, 0.3323], ["Pt", "1c", 0.5, 0.5, 0], ["Pt", "2e", 0, 0.5, 0.5], ["Pt", "2h", 0.5, 0.5, 0.3359], ["Pt", "4i", 0, 0.5, 0.1713], ["Au", "1a", 0, 0, 0]], "relaxed_in": "r²SCAN", "starting_structure": "a calculated one from the Alexandria database"}, "ground_state": {"method": "r²SCAN", "program": "dft", "energy_above_hull_meV_per_atom": 20, "magnetic_order": "none"}, "notes_on_the_results": {"notes": ["The plasma frequency is 5.18 eV in the ab plane and 3.38 along c, with a root mean square of 4.66. On their own k-mesh, these sums have 0.86 states per eV and atom at the Fermi level.", "The resistivity times λ is 8.67 × 10⁻¹⁶ Ω m² in the ab plane and 15.7 along c, with a harmonic mean of 10.2."]}, "run_times": {"this_property": ["r²SCAN single point with band energies (12 atoms, 256 k-points, bands at 56 k-points): 34 s on 4 vCPUs (Intel Xeon).", "r²SCAN single point with band energies, 10 runs (12 atoms, 256 k-points): from 6 s (bands at 126 k-points) to 37 s (bands at 597 k-points) on 16 vCPUs, summing to 3.6 min.", "BoltzTraP2, band interpolation and Boltzmann transport, 5 runs (12 atoms, 11 bands): from 5 s (56 irreducible k-points) to 24 s (1,791 irreducible k-points) on 4 vCPUs (Intel Xeon), summing to 52 s.", "Together these used 64 vCPU-minutes."]}}